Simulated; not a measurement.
{"formula": "Sr3AlN3", "space_group": "P2_1/c", "property": "spin–orbit splittings at the band edges", "method": {"name": "r²SCAN with spin–orbit coupling", "program": "dft", "known_error": "In our tests on 11 semiconductors with no atom heavier than tellurium, r²SCAN's split-off energies were typically 5% under the measured ones (in Carrier and Wei, arXiv:cond-mat/0403409), while its gaps are usually too narrow, and its spin splittings have had only one test against measurement (Sakano et al., arXiv:1205.3005)."}, "notes": ["The bands, and so the gap, were made self-consistent with spin–orbit coupling, with no atom moved.", "The crystal has an inversion, which with time reversal keeps every level twofold, so no band's spins are split.", "Coordinates of k are in the reciprocal axes of the conventional cell.", "The remaining notes are on the crystal's structure and ground state.", "The gap in r²SCAN is typically 20 to 30% too narrow, by our tests."], "caution": "The crystal's structure or ground state is in some doubt; see the notes after the results.", "structure": {"cell": {"a": 7.284, "b": 6.427, "c": 10.209, "beta": 94.16}, "sites": [["Sr", "4e", 0.0583, 0.141, 0.1512], ["Sr", "4e", 0.3567, 0.7028, 0.7998], ["Sr", "4e", 0.362, 0.1996, 0.9299], ["Al", "4e", 0.1551, 0.5854, 0.0605], ["N", "4e", 0.1, 0.0426, 0.3908], ["N", "4e", 0.2505, 0.6384, 0.5333], ["N", "4e", 0.3224, 0.0661, 0.6784]], "relaxed_in": "r²SCAN", "starting_structure": "a guess, made by putting other elements into another crystal's structure, and relaxing or resizing it with learned potentials"}, "values": {"r²SCAN_gap_without_the_coupling_eV": 2.34, "r²SCAN_gap_with_the_coupling_eV": 2.34, "valence_top_at": "near k = (0.5, 0.46, 0)", "conduction_bottom_at": "Γ", "valence_spin_splitting_meV": 0, "valence_spin_splitting_coefficient_α_eV_Å": 0, "conduction_spin_splitting_meV": 0, "conduction_spin_splitting_coefficient_α_eV_Å": 0}, "ground_state": {"method": "r²SCAN", "program": "dft", "energy_above_hull_meV_per_atom": 14, "magnetic_order": "none"}, "notes_on_the_results": {"notes": ["Without the coupling, neither edge is a threefold level that lies clear of the other bands, so no split-off energy is given.", "The remaining notes are on the crystal's structure and ground state.", "Learned potentials relaxed some other structures of this formula and put them higher, and DFT didn't calculate them, so one may still be lower."]}, "run_times": {"this_property": ["r²SCAN+SOC single point with band energies (28 atoms, 24 k-points, with a search for the band edges over many further k-points): 32 s on 16 vCPUs (AMD EPYC)."]}}